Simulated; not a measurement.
{"formula": "Ta4AlC3", "space_group": "P6_3/mmc", "property": "relaxed structure and formation energy", "method": {"name": "r²SCAN", "program": "dft", "known_error": "On alloys and other crystals with few anions or none in our tests, it missed measured formation enthalpies by 0.05 eV per atom and volumes by 1.5% on average. Its competing phases and elements may have used any of our builds. Put on one zero, their energies agreed within 0.13 meV per atom in nine of ten, but about one magnetic run in fifty ended in another state."}, "notes": ["A learned potential took the relaxation's first steps, and DFT finished it. No distortion of lower symmetry was looked for, except any that an order of spins or orbitals brings, so the crystal may be unstable against one.", "The values with spin–orbit coupling rest on a further run, with no atom moved. All the others leave it out.", "The hull is built from a list of measured and predicted phases of these elements, in the same method. Most of those were relaxed by a learned potential and then loosely by DFT, which in a few left the potential's cell as it was.", "In our tests the cohesive energies of 22 transition metals missed by 0.4 eV per atom on average, and a compound carries its elements' errors in proportion.", "The states at the Fermi level are averaged over about 0.1 eV.", "A label such as Ta1 counts that element's sites, in the structure's order.", "A crystal with this formula and space group has been made, but this one began from another, predicted structure, and needn't have the same arrangement of atoms.", "The formation energy is relative to bcc Ta, fcc Al and graphite.", "The relaxed crystal is itself among the listed phases, one from the Materials Project."], "structure": {"cell": {"a": 3.089, "c": 24.616}, "sites": [["Ta", "4f", "1/3", "2/3", 0.0547], ["Ta", "4f", "1/3", "2/3", 0.6593], ["Al", "2c", "1/3", "2/3", 0.25], ["C", "2a", 0, 0, 0], ["C", "4e", 0, 0, 0.1104]], "relaxed_in": "r²SCAN", "before_relaxation": {"source": "a calculated one from the Open Quantum Materials Database", "space_group": "P6_3/mmc", "cell": {"a": 3.103, "c": 24.662}, "sites": [["Ta", "4f", "1/3", "2/3", 0.0548], ["Ta", "4f", "1/3", "2/3", 0.6594], ["Al", "2c", "1/3", "2/3", 0.25], ["C", "2a", 0, 0, 0], ["C", "4e", 0, 0, 0.1104]]}}, "values": {"formation_energy_eV_per_atom": -0.586, "energy_above_hull_meV_per_atom": 76, "cohesive_energy_eV_per_atom": 7.87, "band_gap_eV": 0.0, "states_at_fermi_level_per_eV_per_atom": 0.24, "unenhanced_sommerfeld_coefficient_mJ_per_K2_per_mol_of_atoms": 0.56, "density_g_per_cm3": 12.85, "volume_Å3_per_atom": 12.71, "magnetic_order": "none", "formation_energy_with_spin_orbit_eV_per_atom": -0.585, "band_gap_with_spin_orbit_eV": 0.0, "states_at_fermi_level_with_spin_orbit_per_eV_per_atom": 0.24, "dimensions_of_bonding": 3, "is_polar": false, "nearest_neighbours_Å": {"Ta–C": 2.15, "Ta–Al": 2.86}, "neighbours": {"Ta1": "6 C (3 at 2.23 and 3 at 2.25 Å) and 12 Ta (6 at 3.09, 3 at 3.13 and 3 at 3.23 Å) [TaC₆ trigonal prism]", "Ta2": "3 C at 2.15 Å, 3 Al at 2.86 Å and 9 Ta (6 at 3.09 and 3 at 3.13 Å)", "Al": "6 Ta at 2.86 Å and 6 Al at 3.09 Å [anticuboctahedron]", "C1": "6 Ta at 2.23 Å", "C2": "6 Ta (3 at 2.15 and 3 at 2.25 Å)"}, "lowest_mixture_of_other_formulas": [{"formula": "Ta6C5", "space_group": "P3_112", "share_of_atoms": 0.688, "formation_energy_eV_per_atom": -0.718, "structure_is_by_analogy": true}, {"formula": "Ta3AlC2", "space_group": "P6_3/mmc", "share_of_atoms": 0.188, "formation_energy_eV_per_atom": -0.653, "structure_is_from": "the Materials Project"}, {"formula": "TaAl3", "space_group": "I4/mmm", "share_of_atoms": 0.125, "formation_energy_eV_per_atom": -0.369, "structure_is_from": "the Materials Project"}], "energy_above_that_mixture_meV_per_atom": 76}, "measured": ["The measured isotropic shear modulus is 132 GPa (quoted by Stikkelman, thesis, 2016).", "The measured isotropic Young's modulus is 324 GPa (quoted by Stikkelman, thesis, 2016).", "The measured hardness is 5.1 GPa, a Vickers hardness (quoted by Stikkelman, thesis, 2016).", "Measured: band gap 0 eV (β, metallic, no gap).", "Measured: density 12.92 g/cm³ (α, theoretical density from lattice parameters).", "Measured: density 13.2 g/cm³ (β, 413 MAX phase).", "Measured: volume 12.64 Å³/atom (293 K, diffraction)."], "notes_on_the_results": {"notes": ["Through its 6 C, Ta1 shares edges with 12 Ta, and corners with 6 Ta (Ta–C–Ta 176 to 180°). Through its 3 C, Ta2 shares edges with 3 Ta, and corners with 9 Ta (Ta–C–Ta 92 to 176°). That count leaves out Al.", "Another structure of this formula, a measured one (COD 4307746) in space group P6_3/mmc too but with its atoms arranged differently, lies 73 meV per atom below the crystal. That structure has a formation energy of −0.658 eV per atom and 12.8 Å³ per atom, and is listed with 16 atoms in its primitive cell. On its own mesh of k-points, that structure's gap is zero in r²SCAN.", "No lower state came from starting with parallel spins.", "Its electrons could fill whole bands, but these overlap the next by at least 1.70 eV."]}, "run_times": {"relaxation_and_ground_state": ["The learned potential PET-MAD, first guess at the structure, which DFT may not use (16 atoms): 16 s on 4 vCPUs (AMD EPYC).", "r²SCAN single point, 5 runs (16 atoms): from 8 s (64 k-points, spin-polarised) to 16 s (288 k-points, spin-polarised, light settings) on 4 vCPUs (AMD EPYC), summing to 59 s.", "r²SCAN relaxation, 2 runs (16 atoms): 7 s (288 k-points, 5 steps) and 12 s (512 k-points, 4 steps) on 16 vCPUs (AMD EPYC).", "r²SCAN single point with band energies (16 atoms, 338 k-points, bands at 116 k-points): 8 s on 16 vCPUs (AMD EPYC).", "r²SCAN single point with density of states (16 atoms, 200 k-points, 1,600-point k-mesh for the density of states): 11 s on 16 vCPUs (AMD EPYC).", "r²SCAN+SOC single point with density of states (16 atoms, 200 k-points, 1,600-point k-mesh for the density of states): 28 s on 16 vCPUs (AMD EPYC).", "Together these used 23 vCPU-minutes."]}}